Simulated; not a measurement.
{"formula": "Pd3PtAl4", "space_group": "R3", "property": "optical response and colour of a metal", "method": {"name": "r²SCAN", "program": "dft", "known_error": "In our tests on 21 metals, its reflectance near 633 nm missed the measured one by 4 percentage points in the median, but by 19 to 28 in copper, TiN and AuAl₂, and in an earlier test by 38 in VN."}, "notes": ["The spectrum is that of independent particles, without local fields or spin–orbit coupling. The free electrons' damping isn't calculated, but taken as 0.1 eV. The transitions between bands are smeared by 0.1 eV, and their lifetimes, which would smooth peaks and dips, are left out.", "A reflectance is a flat surface's at normal incidence, and the colour is that of its mirror reflection in daylight. They and ε are means over polarisations. The film is free-standing and has that mean ε, and the sunlight is AM1.5G. The sphere is far smaller than the wavelength, and a value for a range is a mean over photon energy. The dip is the lowest clear local minimum from 390 to 750 nm, and its place is only rough.", "The lowest plasmon is taken as the first energy at which ε₁ rises through zero with an ε₂ under 2, or under 5 if that zero is sharp. The strongest peak of energy loss can lie far higher. Over 8 eV ε₁ often grazes zero, so the plasmon can be many eV wide, and another zero could have counted. Its energy hasn't been tested against measurement."], "values": {"unscreened_plasma_energy_of_free_electrons_eV": 3.68, "least_unscreened_plasma_energy_over_polarisations_eV": 3.57, "polarisation_of_plasmon_and_onset": "none, as they are those of the mean ε", "lowest_plasmon_eV": 19.25, "interband_onset_eV": null, "reflectance_percent": {"450 nm": 47, "550 nm": 45, "633 nm": 56, "650 nm": 58}, "permittivity_at_633_nm": {"ε1": -3.9, "ε2": 17}, "dip_in_reflectance": {"wavelength_nm": 510, "reflectance_percent": 39}, "interband_ε2": {"0.5 eV": 15, "0.75 eV": 28, "1 eV": 39, "1.25 eV": 37, "1.5 eV": 30, "2 eV": 15, "3 eV": 16, "5 eV": 6.8}, "plasmonic_quality_−ε1/ε2_at_633_nm": 0.24, "colour_CIELAB": {"L*": 74, "a*": 10, "b*": 0, "C*": 10}, "sunlight_absorbed_by_an_opaque_piece_percent": 45, "daylight_through_a_10_nm_film_percent": 33, "width_of_hyperbolic_range_eV": 0.0, "absorption_of_a_small_sphere_in_water_um2_per_um3": {"400 to 700 nm": 15, "700 to 1350 nm": 4.4}, "mean_interband_ε2_from_800_to_2500_nm": 31}, "structure": {"cell": {"a": 6.9, "c": 8.388}, "sites": [["Pd", "9b", 0.0318, 0.7679, 0], ["Pt", "3a", 0, 0, 0.5314], ["Al", "3a", 0, 0, 0.2271], ["Al", "9b", 0.1044, 0.3964, 0.4335]], "relaxed_in": "r²SCAN", "starting_structure": "a calculated one from the Open Quantum Materials Database"}, "ground_state": {"method": "r²SCAN", "program": "dft", "energy_above_hull_meV_per_atom": 0, "magnetic_order": "none"}, "notes_on_the_results": {"notes": ["The free electrons' plasma energy is 3.68 eV (3.6 across c and 3.9 along c). The mean ε₁ first rises through zero at 0.59 eV, but with an ε₂ of 18 that is too damped to count as a plasmon. The lowest zero that is sharp, or has little loss, is the plasmon at 19.25 eV.", "Up to 8 eV, the mean ε₂ of the transitions between bands has local peaks of 39 at 1.0 eV and 17 at 2.8 eV. It is already over 1 at 0.3 eV, the lowest energy that is looked at, so no onset is given. A clear window, in which it stays under 1 just above the plasmon, is looked for only where the plasmon lies under 5 eV.", "Between 0.5 and 5 eV, a small sphere of it in water absorbs with its most prominent peak at 2.29 eV, where its cross-section for each volume is 19 μm² per μm³ and ε is 0.37 + 11i for the polarisation that absorbs most. By 5 eV that cross-section has risen further, to 70. The sphere's plasmon needs ε₁ near −3.5 and a small ε₂.", "From 0.91 eV to 1.47 eV, ε₁ is negative for one polarisation and positive for another, and that is the widest of several such stretches. But to count as hyperbolic it has to be larger in size than ε₂ in both, and no such range is 0.05 eV wide. Within that stretch it comes nearest at 1.08 eV, where ε is 18 + 41i across c and −6.9 + 38i along c."]}, "run_times": {"this_property": ["r²SCAN single point with independent-particle optics (8 atoms, 648 k-points, 56 empty bands, k·p interpolation between the k-points): 13 min on 4 vCPUs (AMD EPYC)."]}}